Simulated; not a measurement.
{"formula": "In2GeS4", "space_group": "Pnma", "property": "point defect", "of": {"defect": "interstitial S"}, "method": {"name": "r²SCAN supercell at one k-point, searched from several starting structures in PBEsol, corrected for its size, and set against HSE06's band edges", "program": "VASP 6.6.1, with our DFT code for the band edges and the permittivity, and pydefect 0.10.1 for the correction"}, "notes": ["Charges from 0 to −2 were calculated, in a supercell of 84 atoms whose images lie 11.7 Å apart. There, at one mean-value k-point, away from Γ, VASP relaxed nine defect structures with PBEsol, and then, with r²SCAN, the best at each charge that the defect held. A relaxation stops, often at its first step in the second functional, once it is predicted to gain under 4 meV more in the first or 8 meV in the second, and that gain is counted. One that runs out of steps may have up to 50 meV left. The size correction (after Kumagai and Oba) uses a static permittivity of 13 to 21 by axis.", "Only its likeliest places were calculated, so a lower one may have been missed. Only the nearest neighbours are listed, so longer bonds may be left out."], "values": {"host_band_gap_eV": 1.29, "stable_charges": [0], "further_charges_may_be_stable": true, "transition_levels": [], "formation_energy_with_fermi_level_at_valence_band_top_eV": {"0": 1.69, "-2": 4.74}, "formation_energy_with_fermi_level_in_mid_gap_eV": 1.69, "growth_for_these_energies": {"favours_the_defect": "most", "chemical_potentials_from_elements_at_0_K_eV": {"S": -0.6}, "in_equilibrium_with": ["the phases into which the crystal would decompose, in its place", "elemental Ge", "solid GeS₂ from the Materials Project"]}}, "structure": {"cell": {"a": 12.707, "b": 3.891, "c": 12.839}, "sites": [["In", "4c", 0.0711, 0.25, 0.0955], ["In", "4c", 0.1247, 0.25, 0.6371], ["Ge", "4c", 0.3189, 0.25, 0.8662], ["S", "4c", 0.0889, 0.25, 0.4478], ["S", "4c", 0.265, 0.25, 0.1877], ["S", "4c", 0.3803, 0.25, 0.4741], ["S", "4c", 0.4673, 0.25, 0.7421]], "relaxed_in": "r²SCAN", "starting_structure": "a guess, made by putting other elements into another crystal's structure, and relaxing or resizing it with learned potentials"}, "ground_state": {"method": "r²SCAN", "program": "our DFT code", "energy_above_hull_meV_per_atom": 43, "magnetic_order": "none"}, "notes_on_the_results": {"notes": ["Aligned by the mean electrostatic potential, HSE06's valence-band top lies 0.27 eV below r²SCAN's, and its conduction-band bottom 0.13 eV above r²SCAN's, whose gap is 0.90 eV with the supercell's settings. Unless it is said below, a deep level stays put while those edges move, so its depth changes by that edge's shift.", "The defect is neutral at every Fermi level, with no level in the gap. No negative state was found to be stable in the gap (though the crossing (0/−2) lies only 0.23 eV inside the conduction band).", "At a charge of 0, it has 1 S at 2.01 Å, and one S atom has moved 0.9 Å away from it.", "At a charge of −2 it or the atoms near it can rearrange, but the best such structure that was found misses being stable by 0.46 eV where it comes nearest: it has 3 In at 2.51 to 2.60 Å and 2 S at 2.83 to 2.89 Å, and one S atom has moved 0.9 Å away from it.", "These energies put the crystal 43 meV per atom above its competing phases of other formulas, so it is taken as level with them, which narrows the chemical potentials' range or fixes them. From its element at 0 K, whatever else that would form, it costs 0.60 eV less.", "No run was made at a positive charge, since the search stops where PBEsol shows no level of the defect's own for more holes, so such a state isn't ruled out.", "The remaining notes are on the crystal's structure and ground state.", "At its size, the gap in r²SCAN is typically 20 to 40% too narrow, by our tests, and can be under half the real one."], "on_the_method": {"known_error": "This sort of defect wasn't checked systematically, but donors' levels deeper than 0.1 eV were 0.4 eV from measured ones on average, and anion vacancies' 0.6 eV; formation energies were 0.5 eV off for Schottky and Frenkel pairs, nearly all in halides, and a like calculation of neutral oxygen vacancies was 0.8 eV off."}}, "run_times": {"this_property": ["Our DFT code, r²SCAN single point (28 atoms, 20 k-points): 21 s on 4 vCPUs (AMD EPYC).", "Our DFT code, HSE06 single point (28 atoms, 24 k-points): 3.4 min on 32 vCPUs (AMD EPYC).", "Our DFT code, r²SCAN single point with band energies (28 atoms, 32 k-points, bands at 4 k-points): 24 s on 4 vCPUs (AMD EPYC).", "Our DFT code, r²SCAN DFPT Γ-point phonons, permittivity and Born charges with their ground state (28 atoms, 40 k-points, 176-point k-mesh for the density and further k-points of its own for the field's response): 5.3 min on 16 vCPUs (AMD EPYC).", "pydefect, finite-size charge corrections, 5 runs: 2 to 4 s each on 4 vCPUs (Intel Xeon), summing to 12 s.", "Its runs, timed or not, include those on the perfect crystal, and any on an element, but not those behind its hull of competing phases."]}}